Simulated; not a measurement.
{"formula": "TiFe6P4", "space_group": "P-6m2", "property": "orbital make-up of the electronic states", "method": {"name": "r²SCAN, with Löwdin's projections of the states", "program": "our DFT code", "known_error": "In our tests on 61 crystals, our DFT code and VASP agreed within 0.05 eV on a centre and 1 point on a share nine times in ten, but another choice of orbitals often changes a share by 10 to 60% of itself, and typically moves a centre by 0.1 eV, or by 0.3 for an early metal's d and 0.7 for a metal's p."}, "notes": ["Our DFT code projects the states on free atoms' orbitals, made orthogonal by Löwdin's method, and our own script averages over energy, so counts and shares are approximate.", "A shell's centre is the mean energy of the middle 80% of its filled states, over all its element's atoms, and its marks are the means around their 10% and 90% points. Its count includes its share of the bonds, so a formally empty shell has one too.", "Energies are from the Fermi level, and states are counted down to −12 eV, or −17 for Ti 3d and P 3p. A shell may have gaps between its marks, so its centre is a mean and needn't be a level. Weight in a distant band can pull a mark far out, and the centre too.", "Densities of states are of both spins, and are converged to about 5%, except beside narrow peaks and in dips. Those at the Fermi level are averaged over about 0.1 eV, so beside a steep edge they take in its tail.", "The rest of the states lies in shells that aren't named, such as most elements' outer s, or in no orbital, as between the atoms. Most metals' empty p shells aren't projected on, so their neighbours' counts and shares take in part of that weight.", "The remaining notes are on the crystal's structure and ground state.", "r²SCAN puts the magnetic metals Cr, Fe and Co too low in energy beside many of their compounds, so one that has been made can seem unstable, most of all where that element is among its competing phases.", "r²SCAN can give a metal moments that are too large, or that the real one lacks, and can choose the wrong order."], "caution": "The crystal's structure or ground state is in some doubt; see the notes after the results.", "values": {"filled_shells": {"Ti 3d": {"electrons_per_atom": 3.0, "centre_eV": -2.43, "lower_mark_eV": -6.8, "upper_mark_eV": -0.5}, "Fe 3d": {"electrons_per_atom": 6.9, "centre_eV": -2.51, "lower_mark_eV": -5.3, "upper_mark_eV": -0.7}, "P 3p": {"electrons_per_atom": 3.8, "centre_eV": -5.37, "lower_mark_eV": -7.5, "upper_mark_eV": -2.5}}, "states_at_the_fermi_level_per_eV_per_atom": 0.24, "mean_states_per_eV_per_atom_in_ranges_from_the_fermi_level": {"−1.5 to 0 eV": 0.91, "−0.3 to 0 eV": 0.58, "0 to 0.3 eV": 0.37, "0 to 1.5 eV": 0.81}, "shares_at_the_fermi_level_percent": {"Fe 3d": 75, "Ti 3d": 12, "P 3p": 7, "the rest": 6}, "states_at_the_fermi_level_per_eV_per_atom_of_its_element": {"Ti 3d": 0.32, "Fe 3d": 0.32, "P 3p": 0.044}}, "structure": {"cell": {"a": 6.518, "c": 3.476}, "sites": [["Ti", "1a", 0, 0, 0], ["Fe", "3j", 0.5408, 0.4592, 0], ["Fe", "3k", 0.2011, 0.7989, 0.5], ["P", "1c", "1/3", "2/3", 0], ["P", "3k", 0.8213, 0.1787, 0.5]], "relaxed_in": "r²SCAN", "starting_structure": "a guess, made by putting other elements into another crystal's structure, and relaxing or resizing it with learned potentials"}, "ground_state": {"method": "r²SCAN", "program": "our DFT code", "energy_above_hull_meV_per_atom": 56, "magnetic_order": "antiferromagnetic"}, "notes_on_the_results": {"notes": ["Within 1.5 eV of the Fermi level the density of states, per eV and atom and averaged over about 0.1 eV, is highest (1.40) at −1.00 eV. It stays above half of that from −2.98 to −0.18 eV, which reaches beyond those 1.5 eV. Within 1.5 eV of the Fermi level it is lowest (0.23) at +0.05 eV.", "The remaining notes are on the crystal's structure and ground state.", "In its magnetic order, a distortion shifts atoms by up to 0.04 Å, which is averaged out in the structure that is given."]}, "run_times": {"this_property": ["Our DFT code, r²SCAN single point with density of states (22 atoms, 245 k-points, 1,440-point k-mesh for the density of states, spin-polarised): 2.1 min on 16 vCPUs (AMD EPYC)."]}}